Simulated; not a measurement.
{"formula": "Sr6RhCu", "space_group": "P-31c", "property": "plasma frequency and Fermi velocity", "method": {"name": "r²SCAN", "program": "The DFT code and BoltzTraP2 26.3.1", "known_error": "In our tests on 28 metals, its plasma frequencies missed the measured ones by 13% in the median and were mostly too high, most of all in the magnets Fe and FeSn, at 1.7 and 2.6 times the measured."}, "notes": ["BoltzTraP2 interpolated the bands from 767 irreducible k-points. The sums over the Fermi surface are at 300 K, without spin–orbit coupling. The plasma frequency is Drude's, unscreened. All electrons are taken to have one mean free path λ, which isn't calculated. Correlations that make electrons heavier are left out."], "structure": {"cell": {"a": 7.418, "c": 14.37}, "sites": [["Sr", "12i", 0.0046, 0.3246, 0.1208], ["Rh", "2b", 0, 0, 0], ["Cu", "2c", "1/3", "2/3", 0.25]], "relaxed_in": "r²SCAN", "starting_structure": "a calculated one from the Alexandria database"}, "values": {"plasma_frequency_eV": 1.61, "rms_fermi_velocity_1e5_m_per_s": 2.38, "resistivity_times_mean_free_path_1e-16_ohm_m2": 50.7, "lowest_plasma_frequency_eV": 1.46, "highest_plasma_frequency_eV": 1.86, "resistivity_times_mean_free_path_along_best_axis_1e-16_ohm_m2": 39.8, "resistivity_times_mean_free_path_along_worst_axis_1e-16_ohm_m2": 58.8}, "ground_state": {"method": "r²SCAN", "program": "dft", "energy_above_hull_meV_per_atom": 46, "magnetic_order": "none"}, "notes_on_the_results": {"notes": ["The plasma frequency is 1.46 eV in the ab plane and 1.86 along c, with a root mean square of 1.61. On their own k-mesh, these sums have 0.74 states per eV and atom at the Fermi level.", "The resistivity times λ is 58.8 × 10⁻¹⁶ Ω m² in the ab plane and 39.8 along c, with a harmonic mean of 50.7."]}, "run_times": {"this_property": ["r²SCAN single point with band energies, 9 runs (16 atoms, 75 k-points): from 13 s (bands at 24 k-points) to 1.7 min (bands at 767 k-points) on 16 vCPUs (AMD EPYC), summing to 7.6 min.", "BoltzTraP2, band interpolation and Boltzmann transport, 5 runs (16 atoms, 12 bands): from 2 s (50 irreducible k-points) to 8 s (767 irreducible k-points) on 4 vCPUs (AMD EPYC), summing to 19 s.", "Together these used 2.0 vCPU-hours."]}}